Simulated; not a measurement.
{"formula": "Rb5CrCl8", "space_group": "Cmmm", "property": "band gap", "method": {"name": "HSE06, without phonons or spin–orbit coupling", "program": "dft", "known_error": "In our tests on 44 magnetic insulators of 3d metals, HSE06 missed the measured gap, mostly an edge of absorption, by 0.7 eV on average, and was usually too wide."}, "notes": ["The least direct gap is taken within one spin.", "Excitations within a partly filled d shell can absorb light far below this gap.", "Coordinates of k are in the reciprocal axes of the conventional cell.", "The remaining notes are on the crystal's structure and ground state.", "r²SCAN+U+rVV10 can choose the wrong magnetic order, or give one to a crystal that really has none."], "caution": "The crystal's structure or ground state is in some doubt; see the notes after the results.", "structure": {"cell": {"a": 9.175, "b": 12.615, "c": 9}, "sites": [["Rb", "2a", 0, 0, 0], ["Rb", "8m", 0.25, 0.25, 0.2522], ["Cr", "2d", 0, 0, 0.5], ["Cl", "4i", 0, 0.2533, 0], ["Cl", "4j", 0, 0.1898, 0.5], ["Cl", "8o", 0.1837, 0, 0.3141]], "relaxed_in": "r²SCAN+U+rVV10 (U = 1 eV on Cr)", "starting_structure": "a guess, made by putting other elements into another crystal's structure, and relaxing or resizing it with learned potentials"}, "values": {"band_gap_eV": 4.26, "gap_type": "between opposite spins", "valence_top_at": "zone-boundary point k = (0, 1, 0.5)", "conduction_bottom_at": "zone-boundary point k = (0, 1, 0)", "least_direct_gap_eV": 4.32, "least_direct_gap_at": "zone-boundary point k = (0, 1, 0.5)", "sizes_of_the_largest_moments_within_atomic_spheres_μB": {"Cr": 2.79}}, "ground_state": {"method": "r²SCAN+U+rVV10", "program": "dft", "energy_above_hull_meV_per_atom": 58, "band_gap_eV": 3.1, "magnetic_order": "ferromagnetic", "kind_of_order_is_decided_in_this_method": false}, "notes_on_the_results": {"notes": ["The valence top is in the minority spin, and the conduction bottom in the other.", "The remaining notes are on the crystal's structure and ground state.", "The magnetic order is undecided, since the lowest states are too close to rank with confidence. The spins lie 7.8 Å or more apart and hardly couple, so they would be paramagnetic at all but the lowest temperatures.", "The gap depends on the order: in r²SCAN+U+rVV10 and on the same k-points, another state, with opposed spins and no net moment, has a gap that is 0.06 eV wider."]}, "run_times": {"this_property": ["HSE06 single point with band energies (14 atoms, 3×3×3 k-mesh, bands at 6 k-points, spin-polarised): 23 s on 16 vCPUs (AMD EPYC)."]}}